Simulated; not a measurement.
{"formula": "Mg4PdAg2", "space_group": "R-3m", "property": "relaxed structure and formation energy", "method": {"name": "r²SCAN", "program": "dft", "known_error": "On alloys and other crystals with few anions or none in our tests, it missed measured formation enthalpies by 0.05 eV per atom and volumes by 1.5% on average. Its competing phases and elements may have used any of our builds. Put on one zero, their energies agreed within 0.13 meV per atom in nine of ten, but about one magnetic run in fifty ended in another state."}, "notes": ["A learned potential took the relaxation's first steps, and DFT finished it. No distortion of lower symmetry was looked for, except any that an order of spins or orbitals brings, so the crystal may be unstable against one.", "The hull is built from a list of measured and predicted phases of these elements, in the same method. Most of those were relaxed by a learned potential and then loosely by DFT, which in a few left the potential's cell as it was.", "In our tests the cohesive energies of 22 transition metals missed by 0.4 eV per atom on average, and a compound carries its elements' errors in proportion.", "The states at the Fermi level are averaged over about 0.1 eV.", "A label such as Mg1 counts that element's sites, in the structure's order.", "The formation energy is relative to hcp Mg, fcc Pd (ferromagnetic in r²SCAN, unlike the real metal; the moments lower that metal by about 10 meV per Pd atom) and fcc Ag.", "Our list of phases has no other structure of this formula, so none was compared."], "values": {"formation_energy_eV_per_atom": -0.296, "energy_above_hull_meV_per_atom": 51, "cohesive_energy_eV_per_atom": 2.68, "band_gap_eV": 0.0, "states_at_fermi_level_per_eV_per_atom": 0.36, "unenhanced_sommerfeld_coefficient_mJ_per_K2_per_mol_of_atoms": 0.85, "density_g_per_cm3": 5.2, "volume_Å3_per_atom": 19.12, "magnetic_order": "none", "dimensions_of_bonding": 3, "is_polar": false, "nearest_neighbours_Å": {"Mg–Ag": 2.74, "Mg–Pd": 2.81}, "neighbours": {"Mg1": "1 Pd at 2.81 Å, 4 Ag (1 at 2.82 and 3 at 2.83 Å) and 6 Mg (3 at 3.19 and 3 at 3.22 Å)", "Mg2": "4 Ag (1 at 2.74 and 3 at 2.76 Å), 3 Pd at 2.81 Å and 6 Mg (3 at 3.22 and 3 at 3.26 Å)", "Pd": "8 Mg at 2.81 Å and 6 Ag at 3.18 Å", "Ag": "8 Mg at 2.74 to 2.83 Å and 3 Pd at 3.18 Å"}, "lowest_mixture_of_other_formulas": [{"formula": "MgAg", "space_group": "Pm-3m", "share_of_atoms": 0.571, "formation_energy_eV_per_atom": -0.211, "structure_is_from": "the Materials Project"}, {"formula": "Mg2Pd", "space_group": "Fd-3m", "share_of_atoms": 0.429, "formation_energy_eV_per_atom": -0.528, "structure_is_from": "the Materials Project"}], "energy_above_that_mixture_meV_per_atom": 51}, "structure": {"cell": {"a": 4.566, "c": 22.235}, "sites": [["Mg", "6c", 0, 0, 0.1264], ["Mg", "6c", 0, 0, 0.3765], ["Pd", "3a", 0, 0, 0], ["Ag", "6c", 0, 0, 0.2534]], "relaxed_in": "r²SCAN", "before_relaxation": {"source": "a calculated one from the Alexandria database", "space_group": "R-3m", "cell": {"a": 4.605, "c": 22.399}, "sites": [["Mg", "6c", 0, 0, 0.1265], ["Mg", "6c", 0, 0, 0.3766], ["Pd", "3a", 0, 0, 0], ["Ag", "6c", 0, 0, 0.2528]]}}, "notes_on_the_results": {"notes": ["No lower state came from starting with parallel spins."]}, "run_times": {"relaxation_and_ground_state": ["The learned potential PET-MAD, first guess at the structure, which DFT may not use (7 atoms): 8 s on 4 vCPUs (AMD EPYC).", "r²SCAN single point, 5 runs (7 atoms): from 5 s to 10 s (both of those: 256 k-points, spin-polarised, light settings) on 4 vCPUs (AMD EPYC), summing to 38 s.", "r²SCAN relaxation (7 atoms, 256 k-points, 4 steps): 10 s on 4 vCPUs (AMD EPYC).", "r²SCAN relaxation (7 atoms, 864 k-points, 5 steps): 11 s on 16 vCPUs (AMD EPYC).", "r²SCAN single point with band energies (7 atoms, 392 k-points, bands at 180 k-points): 19 s on 4 vCPUs (AMD EPYC).", "Together these used 7.9 vCPU-minutes."]}}